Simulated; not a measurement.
{"formula": "Pt", "space_group": "Im-3m", "property": "orbital make-up of the electronic states", "method": {"name": "r²SCAN, with Löwdin's projections of the states", "program": "our DFT code", "known_error": "In our tests on 61 crystals, our DFT code and VASP agreed within 0.05 eV on a centre and 1 point on a share nine times in ten, but another choice of orbitals often changes a share by 10 to 60% of itself, and typically moves a centre by 0.1 eV, or by 0.3 for an early metal's d and 0.7 for a metal's p."}, "notes": ["Our DFT code projects the states on free atoms' orbitals, made orthogonal by Löwdin's method, and our own script averages over energy, so counts and shares are approximate.", "A shell's centre is the mean energy of the middle 80% of its filled states, over all its element's atoms, and its marks are the means around their 10% and 90% points. Its count includes its share of the bonds, so a formally empty shell has one too.", "Energies are from the Fermi level, and states are counted down to −12 eV. A shell may have gaps between its marks, so its centre is a mean and needn't be a level. Weight in a distant band can pull a mark far out, and the centre too.", "Densities of states are of both spins, and are converged to about 5%, except beside narrow peaks and in dips. Those at the Fermi level are averaged over about 0.1 eV, so beside a steep edge they take in its tail.", "The rest of the states lies in shells that aren't named, such as most elements' outer s, or in no orbital, as between the atoms. Most metals' empty p shells aren't projected on, so their neighbours' counts and shares take in part of that weight.", "These states are calculated without spin–orbit coupling, which would split Pt 5d."], "caution": "The crystal's structure or ground state is in some doubt; see the notes after the results.", "values": {"filled_shells": {"Pt 5d": {"electrons_per_atom": 8.9, "centre_eV": -3.08, "lower_mark_eV": -5.8, "upper_mark_eV": -0.7}}, "states_at_the_fermi_level_per_eV_per_atom": 0.89, "mean_states_per_eV_per_atom_in_ranges_from_the_fermi_level": {"−1.5 to 0 eV": 1.85, "−0.3 to 0 eV": 0.95, "0 to 0.3 eV": 0.86, "0 to 1.5 eV": 0.55}, "shares_at_the_fermi_level_percent": {"Pt 5d": 87, "the rest": 13}, "states_at_the_fermi_level_per_eV_per_atom_of_its_element": {"Pt 5d": 0.78}}, "structure": {"cell": {"a": 3.14}, "sites": [["Pt", "2a", 0, 0, 0]], "relaxed_in": "r²SCAN", "starting_structure": "a calculated one from the Alexandria database"}, "ground_state": {"method": "r²SCAN", "program": "our DFT code", "energy_above_hull_meV_per_atom": 95, "magnetic_order": "none"}, "notes_on_the_results": {"notes": ["Within 1.5 eV of the Fermi level the density of states, per eV and atom and averaged over about 0.1 eV, is highest (3.22) at −0.80 eV. It stays above half of that from −1.78 to −0.58 eV, which reaches beyond those 1.5 eV. Within 1.5 eV of the Fermi level it is lowest (0.26) at the upper end of that range.", "The remaining notes are on the crystal's structure and ground state.", "Another structure of this formula, a measured one (COD 4334349) in space group Fm-3m, lies 93 meV per atom below the crystal."]}, "run_times": {"this_property": ["Our DFT code, r²SCAN single point with density of states (1 atom, 16×16×16 k-mesh, 29×29×29 k-mesh for the density of states): 7 s on 4 vCPUs (Intel Xeon)."]}}